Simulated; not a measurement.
{"property": "adsorption energy beyond DFT", "adsorbate": "CO", "adsorbate_name": "carbon monoxide", "adsorbate_formula": "CO", "surface": "bare α-Al₂O₃(0001)", "series": ["Adsorption of light diatomic gases on bare α-Al₂O₃(0001), changing the molecule", "Adsorption of CO on bare oxides, changing the oxide", "Adsorption of CO on bare Al₂O₃, changing its form and face", "Adsorption of CO on α-Al₂O₃(0001), changing how the surface is ended"], "definition": "The energy of the slab with one adsorbate, less those of the relaxed clean slab and the free adsorbate, so that a negative one means binding. It has no zero-point, thermal or spin–orbit term.", "slab": "The slab was cut from the bulk crystal, with 4 Al–O₃–Al layers, of which the lowest is held. Its back is bare and relaxed. Its cell has 56 Al and 84 O, and one adsorbate on one side, which is 0.73 per nm².", "structures": "A value beyond DFT is from single points on r²SCAN+rVV10's lattice and structures, and not at its own minimum. The structure with the adsorbate is the lowest found in which it stays whole, from poses that learned potentials proposed. Its C is bonded to 1 Al of the surface.", "methods": {"RPA": "Exact exchange and the RPA's correlation on PBEsol's orbitals, with PAW, cutoffs of 570 eV for the orbitals and 200 eV for the response, and the DFT code's own corrections for that cutoff and for the mesh. It takes the whole slab, without spin, in a cell 22 Å high, with the Γ point, and the free adsorbate in a box. rSE adds renormalised single excitations.", "the functionals": "Plane-wave PAW DFT, with a dipole correction and Gaussian smearing of 0.01 eV, extrapolated to none. r²SCAN+rVV10 relaxed the slabs at a cutoff of 570 eV with the Γ point. rev-vdW-DF2, RPBE-D3, HSE06-D3 and ωB97M-V are self-consistent single points on those structures, at 510 eV (570 for ωB97M-V). D3 is the dftd3 library's, with zero damping for RPBE and Becke–Johnson damping for HSE06. The free adsorbate is in a box, at Γ. The DFT code's cutoffs are the middle of a smooth edge, and its single points have its search for lower electronic states. The slab's runs have no spin, and that with the adsorbate was tested for a magnetic state."}, "known_errors": {"beyond DFT": "Against 25 measured energies of small molecules on bare MgO, TiO₂ and ZnO, RPA+rSE erred by 0.15 eV (24%) on average, nearly all by binding too strongly, which met our marks; RPA erred by 0.09 eV (15%) on average, which met our marks; r²SCAN+rVV10 erred by 0.12 eV (20%) in the same cases. In 76 adsorptions on covalent faces, mostly weak ones (with a median of 0.4 eV), correcting a cluster to CCSD(T) moved RPA+rSE by 0.03 eV (6%) on average, and the RPA alone lay 0.09 eV (17%) from the result. In tests of convergence alone, a finer mesh or a higher response cutoff moved the RPA by 0.01 eV (1%) on average.", "the functionals": "Against 25 measured energies of small molecules on bare MgO, TiO₂ and ZnO, r²SCAN+rVV10 passed our check. It missed them by 0.12 eV on average (20% of their mean), always binding too strongly, and changes between like cases by 0.08 eV (23%). The other methods' errors in the energies were 9% in rev-vdW-DF2, 17% in RPBE-D3, 24% in HSE06-D3 and 19% in ωB97M-V. In 76 adsorptions of molecules on silicon and, less often, its oxide and nitride, mostly weak ones, the mean differences from our values corrected to CCSD(T) were 8% (0.05 eV) for r²SCAN+rVV10, 10% for rev-vdW-DF2, 12% for ωB97M-V, 15% for RPBE-D3 and 17% for HSE06-D3. In 70 random cases, two searches that were at least as thorough as this one differed by over 0.05 eV in five (by up to 1.2 eV, or about 50%), and in a sixth only one of them found a minimum with the molecule whole. So a lower structure is missed in a few per cent or more. In 25 cases, 1.3 to 2 times the area moved the energy by 0.02 eV on average (1%), and 0.19 at most. In 27 cases on nine crystalline faces, a slab half as thick again moved it by 0.01 eV on average (1%) and 0.08 at most, but on rutile TiO₂(110) the thickness moved it by up to 0.3 eV (12%)."}, "adsorption_energy_eV": {"RPA+rSE": -0.72, "RPA": -0.5, "r²SCAN+rVV10": -0.75, "rev-vdW-DF2": -0.68, "RPBE-D3": -0.63, "HSE06-D3": -0.73, "ωB97M-V": -0.63}, "agreement": "All the methods agree on the sign.", "parts_of_RPA+rSE_eV": {"without_correlation": -0.07, "RPA_correlation": -0.43, "single_excitations": -0.22}, "structure": {"about": "In Å, from the slab's nearest atom, with z along the outward normal.", "cell_ang": [[12.576, 0.0, 0.0], [-6.288, 10.891, 0.0], [0.0, 0.0, 24.0]], "adsorbate": ["C -0.01 -0.03 2.15", "O -0.02 -0.05 3.26"], "nearest_atoms_of_the_slab": ["Al 0.00 0.00 0.00", "O -1.29 -1.06 -0.35", "O 1.56 -0.58 -0.35", "O -0.27 1.64 -0.35", "O 0.62 -3.00 -0.33", "O -2.91 0.96 -0.33", "O 2.29 2.04 -0.33", "Al -0.89 -2.58 -1.21", "Al -1.79 2.06 -1.21", "Al 2.68 0.52 -1.21"]}, "run_times": ["the RPA on PBEsol's orbitals, in the DFT code, 2 runs (140 to 142 atoms): 64 to 66 s each on one H200.", "the RPA on PBEsol's orbitals, for the free adsorbate, in the DFT code (2 atoms): 14 s on one H200."]}